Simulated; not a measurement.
{"film": "amorphous In–Zn oxide (In:Zn = 1:3)", "defect": "one N in place of an O", "series": "N atoms in place of O in amorphous In–Zn oxide (In:Zn = 1:3), from site to site", "method": "Plane-wave PAW DFT in our DFT code, at the one k-point (¼, ¼, ¼) and at the film's own fixed lattice. r²SCAN found the structures, with the middle of a smooth cutoff at 330 eV in the searches and then at 540 eV. HSE06, DD-PBE0 and HISS are single points at those structures, at 510 eV. DD-PBE0 has 1/ε∞ = 0.252 of exact exchange, by the film's calculated ε∞, and HISS is a double range-separated hybrid. An even number of electrons was relaxed without spin, and then tested for a lower magnetic state in r²SCAN, but not in the hybrids. \"HSE06, relaxed\" is no single point, but has each structure converged again in HSE06. At each charge DFT relaxed starting structures about the site. Where a first round of those gave a form of the wanted sort, with an even number of electrons, a learned potential proposed more. The lowest form of that sort was taken, which needn't be the lowest in the cell. Where hops were searched, it then settled, step by step, into any lower minimum that it reaches with its charge kept, either over less than 0.2 eV or, if that minimum is no hop away, by a way no higher than its lowest hop. The film wasn't annealed about it. At −1 it's the ion N³⁻ at the chosen O's site, or within 2.5 Å of it. At 0 that N has one hole, and at +1 it's bonded to a neighbouring O, wherever the two then lie. A lone N with two holes, or one that is bonded to several O, wasn't searched. A single hole counts as trapped if two atoms have at least 0.45 of its spin in r²SCAN, by Hirshfeld's moments. r²SCAN tends to spread a hole, and to distort the film too little about it. It may find none where a hybrid would, and the hybrids' single points may bind one too weakly. That, or a missed form, would make the correlation energy U too low. A formation energy has the Fermi level at the same method's conduction edge, counts N from ½N₂ and O from ½O₂ at rest, and has Kumagai and Oba's correction for a charge's images. A level (q/q′) is the Fermi level at which those charges' lowest forms tie. Unless they say otherwise, levels are counted from the same method's conduction edge in the perfect cell, with its atoms at rest, so a positive one is in the band. The valence edge is that cell's highest filled level, and a level under it means that the holes would rather be in the band. Two charges' forms may lie at different places, and what is calculated from both then includes the energy of that move. The edges are from a 2×2×2 mesh through Γ. Electrons that spread over more than a quarter of the atoms are the band's, and give no value. Atoms' charges and spins, lengths and harmonic wavenumbers are r²SCAN's, the last with all but the defect's own atoms held. A free energy adds the ideal gases, those atoms' modes and an O₂'s spin states, less the chosen O's three modes for each O of the film that those atoms include or replace, and no other change in the film's vibrations or edges. To see whether the glass itself had relaxed, each of r²SCAN's forms was undone and relaxed, which can miss a gain. A form one hop away wasn't, and may include one. It's the end of a hop that was recorded, and others may end lower. In, Ga and Zn count as bonded to O, F or N within 2.65, 2.35 and 2.5 Å, and to Cl within 0.35 more. Two anions are bonded within 2.1 Å, or 2.3 with Cl. A metal's count of O leaves out an added O₂. Its bond to O is broken or made if it passes that length by 0.15 Å on both sides. Coordinates are in Å from the middle of the defect's anions, or from the O that has most of a lone hole, as are a form's distances to the chosen site and to other forms. The film's change leaves out any atom that is added or taken out, with its bonds.", "film's_making": "The film is modelled by 7 cubic, periodic and stoichiometric cells of 153 atoms, with no surface and no hydrogen of their own. A learned potential cooled each from a melt, at 30 K/ps from 1,900 to 700 K, at no pressure. Most compositions were cooled more slowly, but those like this one then tend to crystallise. 3 more of this film's cells were dropped for beginning to crystallise. r²SCAN relaxed the cells to zero pressure, though a cube keeps a shear stress of about 1 GPa, and aged them: it put a vacancy (neutral, and +2) or a proton at each O, or a hydride beside each metal atom, relaxed, undid that and relaxed again, and kept any form that was over 0.04 eV lower with no O–O or metal–metal bond. A wider search can still find lower ones. A sputtered or ALD film isn't made so, and its structure may differ.", "known_errors": "At 30 sites of ten such defects in three compositions, r²SCAN's search was repeated with up to twice the starts and other random shakes. Of their 55 forms, 51 kept their energy within 0.05 eV. The other four differed by 0.3 to 0.5 eV (20 to 35% of r²SCAN's mean gap), two each way, so a search can miss a lower form. In cells four times as large, relaxed again in r²SCAN at the lower cutoff and with no new search, 55 formation energies moved by 0.13 eV, and 39 levels by 0.12 (root mean squares; both about 9% of that gap). Those of charged added O, of two holes and of two trapped electrons moved by up to 0.5. At the same structures, 16 r²SCAN levels differed in VASP by 0.04 eV, and 47 formation energies by 0.08 (root mean squares; 3 and 6% of that gap). From each method's conduction edge, 27 two-electron levels of added O, and of N, F or Cl in an O's place, lay on average 0.60 eV higher in r²SCAN than in the RPA with G₀W₀'s edge, and 0.42 higher in HSE06 (20 and 14% of G₀W₀'s gap). DD-PBE0's and HISS's differed from the RPA's by 2 and 4% of it (root mean squares).", "lab_check": "No energy or level of this defect in an amorphous film was compared with a measurement, so those and their trends with composition are unchecked. In crystals, the enthalpies of making Zn₃N₂, GaN and InN from their metals' oxides and N₂, with O₂ given off, were compared with measured ones, at 298 K and with r²SCAN's harmonic modes. HSE06's were 8% too low (0.39 eV for each N; a root mean square), which misses our bar of 0.2 eV, DD-PBE0's 8%, r²SCAN's 6% and HISS's 3%. HSE06's changes between metals were off by 22% of the measured changes, within our bar of 50%. In crystalline ZnO, the (0/−1) level's depth under the conduction edge was compared with a measured optical threshold. HSE06's was 45% too shallow (0.95 eV), which misses our bar of 0.3 eV, r²SCAN's 72%, DD-PBE0's 30% and HISS's 27%, though a threshold can overstate a level's depth. There HSE06 puts most of the neutral form's hole on N, as is observed. The level's change between oxides is unchecked. HSE06's gap of amorphous InGaZnO₄ is 21% under measured ones, and DD-PBE0's and HISS's are 8 to 9% over.", "cell": {"atoms": "In18 Zn54 O81", "side_Å": 12.46, "film's_density_g/cm³": 6.03}, "site": "cell 6, site 104 (Zn4), an O that was chosen at random, apart from its cell's others", "that_O_in_the_perfect_film": {"its_metals_(and_how_many_O_each_has)": "Zn at 1.92 Å (3 O), Zn at 1.96 Å (4 O), Zn at 1.99 Å (4 O), Zn at 2.02 Å (4 O)", "Bader_charge_e": -1.28, "electron's_potential_energy_over_the_mean_at_O_eV": 0.11, "atoms_within_3.5_Å_of_it_xyz": "O 0.00 0.00 0.00; Zn 0.09 1.62 1.02; Zn -1.59 -0.39 -1.08; Zn -0.36 -1.34 1.42; Zn 1.81 0.46 -0.78; O 0.11 -2.98 0.38; O -0.41 3.00 -0.16; O 2.09 -1.08 -1.90; O -3.01 0.38 0.05; O 2.88 0.83 0.81; O -1.93 1.38 -2.06; O -1.83 -0.55 2.53; Zn 1.62 -2.61 -0.91; O 1.25 -1.56 2.53; O 1.60 1.79 -2.16; O 0.22 1.45 2.89; O -1.83 -2.24 -1.65; Zn -0.23 2.16 -2.64; In -2.44 2.47 -0.29"}, "cell's_gap_eV": {"r²SCAN": 0.94, "HSE06": 2.08, "DD-PBE0": 2.78, "HISS": 2.96, "HSE06, relaxed": 2.11}, "calculated_static_permittivity_in_the_correction": 13.3, "charges": [{"charge": "+1", "starting_structures": "33", "it_is": "N bonded to an O", "bonds": ["O–N at 1.538 Å"], "its_anions": [{"atom": "O", "its_metals_(and_how_many_O_each_has)": "Zn at 2.01 Å (4 O), Zn at 2.15 Å (4 O), In at 2.25 Å (5 O)", "Bader_charge_e": -0.92}, {"atom": "N", "its_metals_(and_how_many_O_each_has)": "Zn at 1.87 Å (2 O), Zn at 1.97 Å (3 O), Zn at 1.99 Å (4 O)", "Bader_charge_e": -0.86}], "from_the_chosen_site_Å": 1.86, "film's_change": {"furthest_move": "O by 1.25 Å", "move_over_0.5_Å": "4 O, 4 Zn and 1 In", "bonds_broken": "2 In–O and 6 Zn–O", "bonds_made": "2 In–O and 6 Zn–O"}, "atoms_within_3.5_Å_xyz": "O -0.73 0.24 0.00; N 0.73 -0.24 0.00; Zn 0.83 -0.87 -1.76; Zn -1.75 -0.87 1.31; Zn 1.97 1.18 0.56; Zn 1.09 -1.75 1.25; In -0.67 2.43 -0.55; O -0.29 -0.64 2.56; Zn -2.30 0.28 -1.46; O -1.24 1.57 -2.39; O 1.41 2.72 -0.64; O -0.86 2.64 1.56; O 0.11 -2.58 -2.17; In -0.09 1.38 3.18; O 1.93 1.38 2.56", "its_own_atoms'_wavenumbers_cm⁻¹": [741, 668, 542, 460, 324, 291], "highest_filled_Kohn–Sham_level,_where_it's_over_the_valence_edge_and_lies_at_the_defect,_from_the_conduction_edge_eV": {"r²SCAN": -0.46, "HSE06": -1.46, "DD-PBE0": -2.17, "HISS": -2.29, "HSE06, relaxed": -1.41}, "formation_energy_eV": {"r²SCAN": 4.6, "HSE06": 4.78, "DD-PBE0": 5.11, "HISS": 5.45, "HSE06, relaxed": 4.8}, "of_which_the_images'_correction_in_r²SCAN_eV": 0.07, "to_add_for_a_free_energy_eV": {"against": "1 bar of N₂ and 0.2 bar of O₂"}}, {"charge": "0", "starting_structures": "8, of which 1 shared their charge with a band, or had no bond to hold it", "its_anions": [{"atom": "N", "its_metals_(and_how_many_O_each_has)": "Zn at 1.93 Å (2 O), Zn at 1.95 Å (3 O), Zn at 2.00 Å (3 O), Zn at 2.02 Å (3 O)", "Bader_charge_e": -1.21, "spin": 0.62}], "atoms_with_at_least_0.1_of_the_hole's_spin": [{"atom": "N", "its_metals_(and_how_many_O_each_has)": "Zn at 1.93 Å (2 O), Zn at 1.95 Å (3 O), Zn at 2.00 Å (3 O), Zn at 2.02 Å (3 O)", "Bader_charge_e": -1.21, "spin": 0.62, "is_the_defect's_own_atom": true}], "from_the_chosen_site_Å": 0.08, "film's_change": {"furthest_move": "O by 0.14 Å"}, "atoms_within_3.5_Å_xyz": "N 0.00 0.00 0.00; Zn 0.16 1.55 1.14; Zn -1.60 -0.44 -1.02; Zn 1.77 0.51 -0.77; Zn -0.43 -1.29 1.49; O -0.38 2.94 -0.02; O 0.07 -2.93 0.45; O 2.12 -1.09 -1.83; O -3.02 0.36 0.11; O -1.91 1.37 -1.98; O 2.87 0.84 0.85; Zn 1.61 -2.59 -0.83; O 1.17 -1.53 2.61; O -1.89 -0.54 2.64; O 1.66 1.82 -2.19; O 0.20 1.46 3.02; O -1.88 -2.28 -1.60; Zn -0.21 2.14 -2.60; In -2.42 2.44 -0.20", "formation_energy_eV": {"r²SCAN": 4.5, "HSE06": 4.7, "DD-PBE0": 4.71, "HISS": 4.86, "HSE06, relaxed": 4.7}}, {"charge": "−1", "starting_structures": "23", "it_is": "a nitride ion", "its_anions": [{"atom": "N", "its_metals_(and_how_many_O_each_has)": "Zn at 1.89 Å (2 O), Zn at 1.92 Å (3 O), Zn at 1.93 Å (3 O), Zn at 1.95 Å (3 O)", "Bader_charge_e": -1.51}], "from_the_chosen_site_Å": 0.13, "film's_change": {"furthest_move": "O by 0.47 Å"}, "atoms_within_3.5_Å_xyz": "N 0.00 0.00 0.00; Zn -0.01 1.61 1.00; Zn -1.60 -0.30 -1.01; Zn -0.41 -1.22 1.43; Zn 1.71 0.53 -0.77; Zn 1.45 -2.43 -0.78; O 2.12 -1.05 -1.89; O 0.01 -3.01 0.49; O -3.10 0.49 0.06; O 2.90 0.91 0.78; O -0.46 3.11 -0.11; O -2.02 1.52 -2.04; O -1.95 -0.43 2.58; O 1.60 1.89 -2.20; O 0.15 1.57 2.91; O -1.92 -2.17 -1.62; Zn -0.28 2.21 -2.58; O 0.87 -1.62 2.88", "its_own_atoms'_wavenumbers_cm⁻¹": [666, 561, 492], "highest_filled_Kohn–Sham_level,_where_it's_over_the_valence_edge_and_lies_at_the_defect,_from_the_conduction_edge_eV": {"r²SCAN": -0.02, "HSE06": -0.91, "DD-PBE0": -1.61, "HISS": -1.62, "HSE06, relaxed": -0.95}, "formation_energy_eV": {"r²SCAN": 4.55, "HSE06": 4.41, "DD-PBE0": 4.11, "HISS": 4.31, "HSE06, relaxed": 4.38}, "of_which_the_images'_correction_in_r²SCAN_eV": 0.11, "to_add_for_a_free_energy_eV": {"against": "1 bar of N₂ and 0.2 bar of O₂", "100 °C": -0.05}}], "between_the_charges'_forms_in_r²SCAN_Å": {"+1 and 0": 1.9, "+1 and −1": 1.9, "0 and −1": 0.1}, "levels_from_the_conduction_edge_eV": {"(+1/−1)": {"r²SCAN": -0.03, "HSE06": -0.19, "DD-PBE0": -0.5, "HISS": -0.57, "HSE06, relaxed": -0.21}, "(+1/0)": {"r²SCAN": -0.1, "HSE06": -0.08, "DD-PBE0": -0.4, "HISS": -0.59, "HSE06, relaxed": -0.1}, "(0/−1)": {"r²SCAN": 0.05, "HSE06": -0.3, "DD-PBE0": -0.6, "HISS": -0.55, "HSE06, relaxed": -0.32}}, "those_levels_over_the_valence_edge_eV": {"(+1/−1)": {"r²SCAN": 0.92, "HSE06": 1.89, "DD-PBE0": 2.28, "HISS": 2.39, "HSE06, relaxed": 1.9}, "(+1/0)": {"r²SCAN": 0.84, "HSE06": 2.0, "DD-PBE0": 2.38, "HISS": 2.37, "HSE06, relaxed": 2.01}, "(0/−1)": {"r²SCAN": 0.99, "HSE06": 1.78, "DD-PBE0": 2.18, "HISS": 2.41, "HSE06, relaxed": 1.8}}, "correlation_energy_U,_the_second_electron's_level_less_the_first's_eV": {"r²SCAN": 0.15, "HSE06": -0.22, "DD-PBE0": -0.21, "HISS": 0.05, "HSE06, relaxed": -0.22}, "stablest_of_these_charges_at_the_conduction_edge,_before_any_hop": {"r²SCAN": "0", "HSE06": "−1", "DD-PBE0": "−1", "HISS": "−1", "HSE06, relaxed": "−1"}, "those_methods_agree_on_it": false, "formation_energy_of_this_site's_bare_vacancy,_before_any_settling_elsewhere,_by_charge_eV": {"+2": {"r²SCAN": 2.14, "HSE06": 2.48, "DD-PBE0": 3.13, "HISS": 3.91, "HSE06, relaxed": 2.51}, "0": {"r²SCAN": 3.24, "HSE06": 3.21, "DD-PBE0": 3.24, "HISS": 3.95, "HSE06, relaxed": 3.21}}, "energy_of_filling_it_from_½N₂,_with_electrons_at_the_conduction_edge_eV": {"from charge 0 to −1": {"r²SCAN": 1.31, "HSE06": 1.2, "DD-PBE0": 0.87, "HISS": 0.36, "HSE06, relaxed": 1.17}, "from charge +2 to −1": {"r²SCAN": 2.41, "HSE06": 1.92, "DD-PBE0": 0.98, "HISS": 0.4, "HSE06, relaxed": 1.87}}, "notes": ["At charge −1, in r²SCAN, the highest filled level lies over the conduction edge or within 0.3 eV of it, so in a larger cell the band may take its electrons."], "note_on_the_runs": "A run of rough relaxations has up to four, with the time of all and the steps of the longest.", "run_times": ["rough r²SCAN relaxations of a search, in our DFT code, 33 runs (153 atoms): 76 to 1,493 s each on 4 vCPUs (AMD EPYC, Intel Xeon).", "relaxations with a learned potential, and not DFT, 2 runs (153 atoms): 6 s each on one shared H100.", "r²SCAN relaxation and single point, in our DFT code, 5 runs (153 atoms): 143 to 256 s each on 8 vCPUs (AMD EPYC, Intel Xeon).", "single points in HSE06, DD-PBE0, HISS, with the search for lower states, in our DFT code, 3 runs (153 atoms): 50 to 97 s each on one H100.", "HSE06 relaxation and single point, in our DFT code, 3 runs (153 atoms): 26 to 50 s each on one H100.", "r²SCAN force constants by finite differences, in our DFT code, 3 runs (153 atoms): 153 to 578 s each on 8 vCPUs (AMD EPYC, Intel Xeon).", "the molecule N₂ in each method, with its modes, in our DFT code (2 atoms): 166 s on 8 vCPUs (AMD EPYC).", "the molecule O₂ in each method, in our DFT code (2 atoms): 72 s on one H200.", "rough r²SCAN relaxations of a search, in our DFT code (153 atoms): 47 s on 8 vCPUs (AMD EPYC).", "single points in HSE06, DD-PBE0, HISS, with the search for lower states, in our DFT code (153 atoms): 36 s on one H200.", "HSE06 relaxation and single point, in our DFT code (153 atoms): 17 s on one H200.", "single points in r²SCAN, HSE06, DD-PBE0, HISS, with the search for lower states, in our DFT code (153 atoms): 91 s on one H200.", "single points in HSE06, with the search for lower states, in our DFT code (153 atoms): 29 s on one H200."]}